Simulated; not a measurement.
{"step": "CHCHCHCHCCHCH* → CHCHCCHCH* + C2H2*", "face": "Rh(100)", "about": "Part of a network of reactions for the thermal atomic layer deposition of Rh on itself. The slab was cut from the crystal at rev-vdW-DF2's lattice (a = 3.811 Å), and is 7.6 Å thick, with its lowest 60% of atoms held. In rev-vdW-DF2 its surface energy is 14% above that of the lowest face that was tried, (111). In rev-vdW-DF2's tests of this slab with Cl, CO and an adatom, a finer k-mesh than the energies' moved an energy of adsorption by up to 0.01 eV (0.6%), a wider cell (where the site was the same) by 0.007 eV (0.4%), and more held layers by 0.02 eV (1.1%), where the percentages are of those energies' mean size.", "method": "Plane-wave PAW DFT in our DFT code. rev-vdW-DF2 made the structures and vibrations, from starts that learned potentials proposed, and r²SCAN+rVV10, optB88-vdW and RPBE are single points on those structures. optB88-vdW is close kin to rev-vdW-DF2, so their agreement shows little, and RPBE has no dispersion, so it binds large fragments too weakly. A star marks what is adsorbed. Each fragment is alone in its cell on a clean face, where a film that grows is crowded and rough. Energies are electronic, with no zero-point energy unless they say so. The slab is Rh80, with its lowest 48 atoms held, in a cell of 1.16 nm² by 25 Å, with a dipole correction. Its k-mesh is 2×2 shifted for structures and 3×3 for energies, which are extrapolated from a Gaussian smearing of 0.2 eV. Each energy had a search for lower electronic states. rev-vdW-DF2's also tested for a magnet, and the other methods have spin only where it found one. Wavenumbers are with the slab held still, so by the reduced mass the stretch of a bond to one of its atoms is too low, by up to about half where that atom is much the lighter. Reactants and products are each at their lowest found, and apart, from runs that aren't among those timed here. Atoms count as bonded within 1.22 times the sum of their covalent radii plus 0.1 Å, and hollows of different stacking aren't told apart.", "search": "The learned potential PET-MAD began 18 scans and 40 guesses with the bonds half made, and refined the lowest, which it also tried at 24 other places. Another learned potential climbed from 32 copies of the lowest tops. DFT tried 3 of the lowest paths, and a lower one may exist. Moves between sites and conformers are taken to be faster than the step. One calculator jumped between all these structures, which is the likely cause of any warning on its trajectory's energy.", "known_errors": ["Against 15 barriers of small molecules on Ru, Rh, Ir and NiAl, derived from measurements (three are those of functionals that match molecular beams, one of them RPBE), the mean absolute error was 0.41 eV (46% of the mean size) in rev-vdW-DF2, 0.50 (55%) in r²SCAN+rVV10, 0.35 (39%) in optB88-vdW and 0.16 (18%) in RPBE. On average rev-vdW-DF2 put the 7 from the gas 0.56 eV (77%) too low, the 5 splittings on the surface 0.29 eV (31%) too low and the 3 recombinations 0.28 eV (22%) too high. In rev-vdW-DF2, 29 differences between them of over 0.2 eV (0.87 on average) were 58% off, and 86% had the right sign. So rev-vdW-DF2 missed our pass mark (0.2 eV and 25%, with differences under 50% off and 85% right in sign). RPBE met it. Trends between faces are barely tested. No measured case had a halogen, a precursor or a large ligand, or was on Mo or a silicide.", "A random 162 steps were searched again on PET-MAD alone, about three times as hard and from another seed. In rev-vdW-DF2 its top was over 0.1 eV lower (about 14% of a typical barrier) in 24, and that much higher in 11. Only 10 of the lower ones were converged saddles that lead to the products, and those were at most 0.5 eV lower.", "As a test of the program alone, VASP made r²SCAN+rVV10 single points on the same structures for 1099 steps of smaller fragments without spin. Its barriers differed from our DFT code's by a mean 0.004 eV (0.6% of their mean size), and by at most 0.03."], "outcome": "The top is a saddle that was converged on DFT's forces, with a negative curvature along its mode. DFT relaxations from its two sides gave the structures before and after it. Those could stop at 0.05 eV/Å, so either may be a shelf and no true minimum.", "top_above_the_reactants_eV": {"rev-vdW-DF2": 0.88, "r²SCAN+rVV10": 0.94, "optB88-vdW": 0.93, "RPBE": 0.96, "range": "0.08 eV, 9% of their mean size (0.06 eV without RPBE)"}, "reaction_energy_eV": {"rev-vdW-DF2": -0.4, "r²SCAN+rVV10": -0.49, "optB88-vdW": -0.37, "RPBE": -0.38, "range": "0.12 eV, 29% of their mean size (0.12 eV without RPBE)", "signs": "agree"}, "rates": {"about": "By transition-state theory, at kT/h over the highest in free energy of the top and the two sides, with no tunnelling, diffusion or count of equivalent paths. Where two fragments meet, a constant is per site, and is to be multiplied by both coverages. The adsorbate's atoms vibrate harmonically on a rigid slab, with imaginary modes and those under 50 cm⁻¹ raised to that, which understates the entropy of what is loosely bound.", "°C": [200, 300, 400], "forward": {"rev-vdW-DF2_zero_point_change_to_the_top_eV": -0.11, "rev-vdW-DF2_prefactor_over_the_top_at_300_°C_per_s": "1.8e+13", "log10_rate_constant_per_s": {"rev-vdW-DF2": [4.9, 6.5, 7.5], "r²SCAN+rVV10": [4.4, 6.0, 7.2], "optB88-vdW": [4.4, 6.1, 7.2], "RPBE": [4.1, 5.8, 6.9], "range": [0.8, 0.7, 0.6], "range_without_RPBE": [0.5, 0.5, 0.3]}}, "backward": {"rev-vdW-DF2_zero_point_change_to_the_top_eV": 0.01, "rev-vdW-DF2_prefactor_over_the_top_at_300_°C_per_s": "6.6e+12", "log10_rate_constant_per_s": {"rev-vdW-DF2": [-1.0, 1.5, 3.2], "r²SCAN+rVV10": [-2.4, 0.2, 2.1], "optB88-vdW": [-1.1, 1.3, 3.0], "RPBE": [-1.6, 1.0, 2.7], "range": [1.4, 1.3, 1.1], "range_without_RPBE": [1.4, 1.3, 1.1]}}}, "in_rev-vdW-DF2": {"apart": {"CHCHCHCHCCHCH*": "C to 2 Rh (×3); C to 1 Rh (×4)", "C2H2*": "C to 2 Rh (×2)", "CHCHCCHCH*": "C to 2 Rh (×3); C to 1 Rh (×2)"}, "along_the_path": {"before": {"eV_against_the_top_on_the_structures_mesh": -0.69, "parting_C8–C10_Å": 1.46, "bonded": "C to 2 Rh (×3); C to 1 Rh (×4)"}, "top": {"eV_against_the_top_on_the_structures_mesh": 0.0, "parting_C8–C10_Å": 1.9, "bonded": "C to 2 Rh (×4); C to 1 Rh (×2)"}, "after": {"eV_against_the_top_on_the_structures_mesh": -1.15, "parting_C8–C10_Å": 2.93, "bonded": "C to 2 Rh (×5); C to 1 Rh (×2)"}}, "at_the_top": {"bonds_to_the_slab_Å": {"C1–Rh(s)": [2.04, 2.08], "C3–Rh(s)": [2.47], "C5–Rh(s)": [2.01, 2.05], "C8–Rh(s)": [2.02], "C10–Rh(s)": [2.07, 2.35], "C12–Rh(s)": [2.07, 2.07]}, "own_bonds_Å": {"C1–C3": 1.43, "C3–C5": 1.44, "C5–C6": 1.44, "C6–C8": 1.42, "C8–C10": 1.9, "C10–C12": 1.43}, "bader_charge_e": -0.78, "bader_charges_e": {"C1": -0.22, "C3": -0.06, "C5": -0.19, "C6": -0.06, "C8": -0.14, "C10": -0.21, "C12": -0.21}, "work_function_eV": {"clean": 5.37, "with_it": 4.5}, "d_band_centre_of_the_bonded_atoms_when_clean_eV": -1.69, "largest_move_of_a_slab_atom_Å": 0.13, "wavenumbers_cm-1": "546i 104 162 223 245 305 351 409 417 471 486 505 536 547 550 639 710 724 753 774 850 886 973 994 1045 1113 1138 1149 1164 1171 1230 1340 1383 2932 2965 2971 2983 2994 3040", "structure_Å": "C1 0.00 0.00 1.61; H2 -0.06 0.83 2.34; C3 -0.52 -1.27 2.03; H4 -1.20 -1.29 2.89; C5 0.01 -2.51 1.54; C6 -0.27 -3.81 2.10; H7 -0.99 -3.88 2.92; C8 0.59 -4.91 1.87; H9 0.50 -5.78 2.52; C10 2.44 -4.54 1.66; H11 2.80 -5.14 2.51; C12 2.73 -3.14 1.55; H13 2.94 -2.56 2.46; Rh(s) -1.37 0.26 0.07; Rh(s) 1.33 0.22 0.09; Rh(s) -1.42 -2.46 0.06; Rh(s) 1.42 -2.43 0.11; Rh(s) 1.37 -5.22 0.03; Rh(s) 4.03 -5.19 0.07; Rh(s) 4.03 -2.49 0.07"}}, "run_times": ["a search for a fragment's poses with the learned potential PET-MAD (93 atoms): 893 s on 16 vCPUs (AMD EPYC).", "a search for a step's saddles with the learned potential PET-MAD (93 atoms): 822 s on 16 vCPUs (AMD EPYC).", "rev-vdW-DF2 search for a saddle and its ends in our DFT code, with the learned potential PET-MAD choosing the steps, 2 runs (93 atoms): 563 to 779 s each on 16 vCPUs (AMD EPYC).", "rev-vdW-DF2 relaxation of a slab in our DFT code (80 atoms): 67 s on 16 vCPUs (Intel Xeon).", "rev-vdW-DF2 single point on a slab in our DFT code, with a search for lower electronic states, 3 runs (80 to 93 atoms): 36 to 1,111 s each on 16 vCPUs (AMD EPYC, Intel Xeon).", "r²SCAN+rVV10 single point on a slab in our DFT code, with a search for lower electronic states, 2 runs (80 to 93 atoms): 157 to 465 s each on 16 vCPUs (AMD EPYC, Intel Xeon).", "optB88-vdW single point on a slab in our DFT code, with a search for lower electronic states, 2 runs (80 to 93 atoms): 129 to 136 s each on 16 vCPUs (Intel Xeon).", "RPBE single point on a slab in our DFT code, with a search for lower electronic states, 2 runs (80 to 93 atoms): 87 to 153 s each on 16 vCPUs (Intel Xeon).", "searches for saddles and their ends with a learned potential, and not DFT (93 atoms): 19 s on one shared H100.", "rev-vdW-DF2 force constants of an adsorbate by finite differences in our DFT code, 3 runs (93 atoms): 648 to 1,629 s each on 16 vCPUs (AMD EPYC, Intel Xeon)."]}